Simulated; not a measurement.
{"formula": "LiTl2MnBr6", "space_group": "P2_1/c", "property": "relaxed structure and formation energy", "method": {"name": "r²SCAN+U+rVV10 (U = 1.7 eV on Mn)", "program": "our DFT code", "known_error": "On oxides and halides with a U in our tests, it missed measured formation enthalpies by 0.03 eV per atom and volumes by 2% on average. Its competing phases and elements may have used any of our builds. Put on one zero, their energies agreed within 0.13 meV per atom in nine of ten, but about one magnetic run in fifty ended in another state."}, "notes": ["A learned potential took the relaxation's first steps, and DFT finished it. No distortion of lower symmetry was looked for, except any that an order of spins or orbitals brings, so the crystal may be unstable against one.", "The values with spin–orbit coupling rest on a further run, with no atom moved and the spins started along c. All the others leave it out. In our tests on six compounds, our DFT code and VASP differed by 0.01 eV per atom on average in the coupling's effect on the formation energy.", "The hull is built from a list of measured and predicted phases of these elements, in the same method. Most of those were relaxed by a learned potential and then loosely by DFT, which in a few left the potential's cell as it was.", "The energies of the metals with a U, and of O₂, F₂ and Cl₂, each have a shift that is fitted to measured formation enthalpies.", "A label such as Br1 counts that element's sites, in the structure's order.", "The formation energy is relative to bcc Li, hcp Tl, Mn's fitted energy and solid Br₂.", "Our list of phases has no other structure of this formula, so none was compared.", "In our tests on five chlorides and bromides, the gap in r²SCAN with a U was up to 1.5 eV too narrow.", "r²SCAN+U+rVV10 can choose the wrong magnetic order, or give one to a crystal that really has none."], "caution": "Some of these results are doubtful; see the notes after them.", "structure": {"cell": {"a": 7.07, "b": 7.535, "c": 12.604, "beta": 123.44}, "sites": [["Li", "2a", 0, 0, 0], ["Tl", "4e", 0.2296, 0.0676, 0.7572], ["Mn", "2d", 0.5, 0, 0.5], ["Br", "4e", 0.1786, 0.1847, 0.4696], ["Br", "4e", 0.2657, 0.6959, 0.4767], ["Br", "4e", 0.3228, 0.5105, 0.764]], "relaxed_in": "r²SCAN+U+rVV10 (U = 1.7 eV on Mn)", "before_relaxation": {"source": "a calculated one from the Open Quantum Materials Database", "space_group": "P2_1/c", "cell": {"a": 7.272, "b": 7.683, "c": 12.816, "beta": 124.06}, "sites": [["Li", "2a", 0, 0, 0], ["Tl", "4e", 0.235, 0.0665, 0.7579], ["Mn", "2d", 0.5, 0, 0.5], ["Br", "4e", 0.1919, 0.1834, 0.466], ["Br", "4e", 0.2566, 0.6959, 0.4751], ["Br", "4e", 0.3314, 0.5108, 0.7708]]}}, "values": {"formation_energy_eV_per_atom": -1.077, "energy_above_hull_meV_per_atom": 64, "band_gap_eV": 0.18, "gap_is_direct": false, "least_direct_gap_eV": 0.21, "density_g_per_cm3": 5.63, "volume_Å3_per_atom": 28.02, "magnetic_order": "ferromagnetic", "kind_of_order_is_decided_in_this_method": true, "net_moment_μB_per_formula_unit": 4.0, "formation_energy_with_spin_orbit_eV_per_atom": -1.04, "band_gap_with_spin_orbit_eV": 0.17, "dimensions_of_bonding": 3, "is_polar": false, "nearest_neighbours_Å": {"Mn–Br": 2.51, "Li–Br": 2.53, "Tl–Br": 3.3}, "neighbours": {"Li": "6 Br (2 at 2.53 and 4 at 2.81 Å) [LiBr₆ octahedron, uneven bonds, angles 87 to 93°]", "Tl": "9 Br at 3.30 to 3.79 Å [1 more Br at 4.24 Å]", "Mn": "6 Br (4 at 2.51 and 2 at 2.75 Å) [MnBr₆ octahedron]", "Br1": "1 Mn at 2.51 Å, 1 Li at 2.81 Å and 3 Tl (1 at 3.32, 1 at 3.44 and 1 at 3.55 Å)", "Br2": "1 Li at 2.53 Å, 1 Mn at 2.75 Å and 3 Tl (1 at 3.30, 1 at 3.42 and 1 at 3.57 Å)", "Br3": "1 Mn at 2.51 Å, 1 Li at 2.81 Å and 3 Tl (1 at 3.35, 1 at 3.39 and 1 at 3.79 Å)"}, "lowest_mixture_of_other_formulas": [{"formula": "TlMnBr3", "space_group": "Pnma", "share_of_atoms": 0.5, "formation_energy_eV_per_atom": -1.159, "structure_is_by_analogy": true}, {"formula": "LiBr", "space_group": "Fm-3m", "share_of_atoms": 0.2, "formation_energy_eV_per_atom": -1.736, "structure_is_from": "the Materials Project"}, {"formula": "Tl2Br3", "space_group": "C2/c", "share_of_atoms": 0.167, "formation_energy_eV_per_atom": -0.826, "structure_is_from": "the Materials Project"}, {"formula": "TlBr3", "space_group": "C2/m", "share_of_atoms": 0.133, "formation_energy_eV_per_atom": -0.577, "structure_is_by_analogy": true}], "energy_above_that_mixture_meV_per_atom": 64}, "notes_on_the_results": {"notes": ["Through its 6 Br, Li shares faces with 4 Tl, edges with 2 Tl, and corners with 2 Tl and 6 Mn. Through its 9 Br, Tl shares faces with 2 Li, 2 Tl and 2 Mn, edges with 1 Li, 2 Tl and 1 Mn, and corners with 1 Li, 8 Tl and 1 Mn. Through its 6 Br, Mn shares faces with 4 Tl, edges with 2 Tl, and corners with 6 Li and 2 Tl.", "Occupations of the d shells' natural orbitals, out of 1 for each spin, with U = 1.7 eV on Mn: Mn, majority 1.00 × 3, 0.99, 0.76 and minority 0.20, 0.13, 0.05, 0.04 × 2.", "The electrons with a U may settle in several states, and this is the lowest that a search found in this cell.", "The band gap is indirect, from a point near k = (0.17, 0.34, −0.22) to a point near k = (0.36, 0.03, −0.31). Both edges of the gap belong to the majority spin. The least direct gap within one spin lies at a point near k = (0.2, 0.29, −0.31). Here k is in the reciprocal axes of the conventional cell.", "Spin–orbit coupling changes the gap by at most a third, and on average narrows the direct gaps by under a third of the least one, so the bands are taken not to be inverted by it."]}, "run_times": {"relaxation_and_ground_state": ["The learned potential PET-OMat, first guess at the structure, which DFT may not use (20 atoms): 10 s on 4 vCPUs (AMD EPYC).", "Our DFT code, r²SCAN+U+rVV10 single point, 12 runs (spin-polarised): from 7 s (20 atoms, 24 k-points, light settings) to 44 s (20 atoms, 96 k-points) on 16 vCPUs (Intel Xeon), summing to 4.3 min.", "Our DFT code, r²SCAN+U+rVV10 single point, 2 runs (20 atoms, 12 k-points, spin-polarised, light settings): 23 to 24 s each on 4 vCPUs (Intel Xeon).", "Our DFT code, r²SCAN+U+rVV10 search for the lowest filling of the orbitals, 2 runs (20 atoms, 4 k-points, spin-polarised, light settings): 51 to 53 s each on 4 vCPUs (Intel Xeon).", "Our DFT code, r²SCAN+U+rVV10 relaxation, 5 runs (spin-polarised): from 32 s (20 atoms, 72 k-points, 2 steps) to 3.7 min (80 atoms, 18 k-points, 5 steps) on 16 vCPUs (Intel Xeon), summing to 7.2 min.", "Our DFT code, r²SCAN+U+rVV10 single point with band energies, 4 runs (20 atoms, spin-polarised): from 26 s (24 k-points, bands at 21 k-points) to 92 s (72 k-points, bands at 59 k-points) on 16 vCPUs (Intel Xeon), summing to 3.8 min.", "Our DFT code, r²SCAN+U+rVV10+SOC single point with band energies, 2 runs (20 atoms, 24 k-points): 38 s (with a search for the band edges over many further k-points) and 87 s (bands at 21 k-points) on 16 vCPUs (Intel Xeon).", "Together these used 4.8 vCPU-hours."]}}